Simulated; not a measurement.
{"title": "N₂H₄(g) + CH₃* → N₂H₃* + CH₄(g), at a surface Ga atom on otherwise H-covered GaN(0001)", "sort": "exchange with a surface group", "process": "epitaxy on GaN from the vapour, or its doping, pretreatment or contamination", "equation": "N₂H₄(g) + CH₃* → N₂H₃* + CH₄(g)", "surface": "H-covered GaN(0001): the face that ends in Ga. Three top atoms in four bear H, except at the reacting site. The site is two neighbouring top atoms (Ga and Ga), of which the first bears CH₃ and the second H. The step takes place at the first of those two atoms. In the equation, * marks a group on the surface.", "molecules": ["hydrazine"], "series": [{"series": "exchange with a surface group, as the reaction changes (crystal: GaN; face: (0001); cover of the other sites: H; other atom's group: H; at a surface Ga atom, with one top atom in four uncovered)", "what_changes": "the reaction", "here": "N₂H₄(g) + CH₃* → N₂H₃* + CH₄(g)"}, {"series": "exchange with a surface group, as the crystal changes (reaction: N₂H₄(g) + CH₃* → N₂H₃* + CH₄(g); face: (0001); cover of the other sites: H; other atom's group: H)", "what_changes": "the crystal", "here": "GaN, at a surface Ga atom, with one top atom in four uncovered"}], "method": {"slab": "The slab has 8 atomic layers, and was built at the bulk's r²SCAN+rVV10 lattice constants. Its lowest two layers are held, as is the underside's ending of H on three dangling bonds in four and BF₃ on the fourth. The top's reconstruction and cover were chosen, and weren't tested against others. For this record DFT relaxed all but the 45 held atoms of the slab's 129 (Ga₄₈B₃CH₂₀N₄₈F₉), in a periodic cell of 11.01 by 11.01 Å at 120° (1.05 nm²) that is 27.5 Å high.", "dft": "Plane-wave PAW DFT in our DFT code, with a cutoff of 570 eV (around which the plane waves fade out), a 2×2 mesh of k-points shifted from Γ by 0.5 and 0.5 of a step, Gaussian smearing of 0.02 eV and a dipole correction. Each gas is one molecule in a box, at the same cutoff. Structures were converged on r²SCAN+rVV10's own forces, to 0.03 eV/Å unless a doubt says otherwise, by our optimiser, in which a learned potential only chooses the next point. Each energy is then a single point with a search for lower electronic states, magnetic ones included. The values in HSE06-D3(BJ), rev-vdW-DF2, RPBE and ωB97M-V are such single points on r²SCAN+rVV10's structures, and not those methods' own minima or saddles. RPBE has no dispersion term, so can put a state that dispersion binds, as it does a large adsorbed molecule, far too high.", "search": "Paths were searched with the potential PET-MAD (PET-MAD-S 1.6, learned from r²SCAN without spin), with D3(BJ) added. From 1 choice of reacting atoms it relaxed 101 poses with the bonds half made, tried to climb from 7 of them to saddles, and drove the bonds from 10 other starts, and found 17 paths, repeats included. 4 of the lowest paths were then tried in DFT. The record gives one that runs downhill from the gas if there is one, and otherwise the lowest, preferring those without side reactions. Each saddle has a negative curvature in DFT, and was followed down on both sides. A lower path, or another reaction altogether, may exist. Any barrier between the gas and the path's start wasn't searched for in DFT.", "zero_point_terms": "They are harmonic, from the vibrations of 14 atoms at and around the reacting bonds, with all the others held. Each is for r²SCAN+rVV10's own states, and needn't suit a method whose value is between others.", "warnings": "The optimiser's points go through the program's interface for dynamics, which can warn of a trajectory's energy whenever the search jumps to an unrelated structure. A real change of electronic state at a given structure shows against its single point, and is then listed as a doubt."}, "known_errors": ["This sort of step hasn't been checked against measurements. Where 17 of our saddles' energies from the gas were set against experiments, mostly for small molecules on silicon and metals, r²SCAN+rVV10 was off by 0.38 eV on average (70% of their mean size), and too low in 16. On the same structures the error was 0.30 eV (55%) in rev-vdW-DF2, 0.28 eV (51%) in RPBE.", "In 94 random steps of this kind, a second search with two to four times the tries found a path more than 0.1 eV lower, or one with no barrier, in 6, where barriers averaged 1.0 eV. Six slower ones hadn't ended, and neither search can find a mechanism that wasn't among its routes.", "On our structures, mostly of non-metals, VASP's single points repeated 133 of r²SCAN+rVV10's barriers to 0.008 eV on average (1% of their mean size), and 159 reaction energies to 0.012 eV (1%). A finer k-mesh moved such values by under 0.01 eV on average (under 1%), and by 0.17 eV at most.", "Energies are electronic ones, extrapolated to no smearing, with no zero-point, thermal or entropy terms and no spin–orbit coupling. They hold for this slab and coverage, and the slab's size wasn't varied for this case."], "reacting_bonds": {"site_and_mechanism": "the molecule's H atom bonds to the surface group's C atom, and the rest of the molecule stays on the surface", "bonds_to_form": ["H132–C126"], "bonds_to_break": ["N131–H132", "Ga6–C126"], "pairs_that_the_search_drew_together": ["N131–Ga6"]}, "outcome": "One saddle was found on the path.", "values": [{"quantity": "barrier", "definition": "The energy of the saddle less that of the path's start.", "eV": {"r²SCAN+rVV10": 1.47, "HSE06-D3(BJ)": 1.56, "rev-vdW-DF2": 1.4, "RPBE": 1.45, "ωB97M-V": 1.68}, "agreement": "The slab's 4 methods with dispersion span 0.28 eV, or 19% of r²SCAN+rVV10's value.", "zero_point_term_to_add_eV": {"r²SCAN+rVV10": -0.18}}, {"quantity": "saddle's energy from the gas", "definition": "The energy of the saddle less that of the reactants apart. It's negative where the saddle lies below the gas's level.", "eV": {"r²SCAN+rVV10": -0.87, "HSE06-D3(BJ)": -0.72, "rev-vdW-DF2": -0.65, "RPBE": 0.32, "ωB97M-V": -0.65}, "agreement": "The slab's 4 methods with dispersion agree on the sign, and span 0.22 eV, or 25% of r²SCAN+rVV10's value. RPBE, without dispersion, has the opposite sign to r²SCAN+rVV10.", "zero_point_term_to_add_eV": {"r²SCAN+rVV10": -0.07}}, {"quantity": "reverse barrier", "definition": "The energy of the saddle less that of the path's end.", "eV": {"r²SCAN+rVV10": 1.05, "HSE06-D3(BJ)": 1.08, "rev-vdW-DF2": 1.01, "RPBE": 1.14, "ωB97M-V": 1.25}, "agreement": "The slab's 4 methods with dispersion span 0.24 eV, or 23% of r²SCAN+rVV10's value.", "zero_point_term_to_add_eV": {"r²SCAN+rVV10": -0.11}}, {"quantity": "adsorption energy", "definition": "The energy of the path's start less that of the reactants apart. It's negative where the gas binds. The value includes a change of the surface's own, in which Ga7–H120 parted. Only places near the reacting sites were searched.", "eV": {"r²SCAN+rVV10": -2.34, "HSE06-D3(BJ)": -2.28, "rev-vdW-DF2": -2.04, "RPBE": -1.13, "ωB97M-V": -2.32}, "agreement": "The slab's 4 methods with dispersion agree on the sign, and span 0.30 eV, or 13% of r²SCAN+rVV10's value. RPBE, without dispersion, has the same sign as r²SCAN+rVV10.", "zero_point_term_to_add_eV": {"r²SCAN+rVV10": 0.12}}, {"quantity": "reaction energy", "definition": "The energy of the products apart less that of the reactants apart. It's negative where the step releases energy. The surface after was relaxed from this path's end, and may not be in its lowest form.", "eV": {"r²SCAN+rVV10": -1.55, "HSE06-D3(BJ)": -1.43, "rev-vdW-DF2": -1.38, "RPBE": -1.02, "ωB97M-V": -1.49}, "agreement": "The slab's 4 methods with dispersion agree on the sign, and span 0.17 eV, or 11% of r²SCAN+rVV10's value. RPBE, without dispersion, has the same sign as r²SCAN+rVV10.", "zero_point_term_to_add_eV": {"r²SCAN+rVV10": -0.01}}, {"quantity": "reaction energy to the lowest product found", "definition": "The same equation's energy, to the lowest product found, which DFT relaxed from a like state that this or another case had reached on the same face. This case's series take this value. In it Ga6 is bonded to N131, N20, N17 and N16; N131 is bonded to H133, N130 and Ga6. It's also held by Ga10–N130.", "eV": {"r²SCAN+rVV10": -1.67, "HSE06-D3(BJ)": -1.56, "rev-vdW-DF2": -1.5, "RPBE": -1.13, "ωB97M-V": -1.62}, "agreement": "The slab's 4 methods with dispersion agree on the sign, and span 0.17 eV, or 10% of r²SCAN+rVV10's value. RPBE, without dispersion, has the same sign as r²SCAN+rVV10."}, {"quantity": "reaction energy before anything leaves", "definition": "The energy of the path's end less that of the reactants apart.", "eV": {"r²SCAN+rVV10": -1.91, "HSE06-D3(BJ)": -1.8, "rev-vdW-DF2": -1.65, "RPBE": -0.82, "ωB97M-V": -1.89}, "agreement": "The slab's 4 methods with dispersion agree on the sign, and span 0.26 eV, or 14% of r²SCAN+rVV10's value. RPBE, without dispersion, has the same sign as r²SCAN+rVV10.", "zero_point_term_to_add_eV": {"r²SCAN+rVV10": 0.04}}, {"quantity": "desorption energy of what leaves", "definition": "The energy of the products apart less that of the path's end. It includes the surface's relaxation afterwards, and no barrier to it was searched for.", "eV": {"r²SCAN+rVV10": 0.36, "HSE06-D3(BJ)": 0.37, "rev-vdW-DF2": 0.27, "RPBE": -0.2, "ωB97M-V": 0.4}, "agreement": "The slab's 4 methods with dispersion agree on the sign, and span 0.13 eV, or 36% of r²SCAN+rVV10's value. RPBE, without dispersion, has the opposite sign to r²SCAN+rVV10.", "zero_point_term_to_add_eV": {"r²SCAN+rVV10": -0.04}}], "rate_constants": {"about": "log₁₀ of rates in s⁻¹ over one saddle at one site, by harmonic transition-state theory. Each takes its method's energies, and r²SCAN+rVV10's quantum vibrations of the atoms that the zero-point terms cover, with those under 50 cm⁻¹ raised to that. The spread is that of the methods with dispersion. It isn't the whole error, since tunnelling, other paths, anharmonic motion and the other atoms' entropy are left out. None is given where a barrier is too low for the theory, or from a molecule that the method binds by under 3kT. They haven't been checked against measurements, and aren't rates of growth or etching.", "tables": [{"of": "From the gas over the saddle. It's for a free site and an ideal gas at 1 Torr, and holds while adsorbed molecules mostly desorb again. None is given where they would mostly fill the site.", "rates": [{"celsius": 700, "log10_per_second": {"r²SCAN+rVV10": null, "HSE06-D3(BJ)": 4.2, "rev-vdW-DF2": 3.9, "RPBE": -1.1, "ωB97M-V": 3.9}}, {"celsius": 900, "log10_per_second": {"r²SCAN+rVV10": 4.3, "HSE06-D3(BJ)": 3.7, "rev-vdW-DF2": 3.3, "RPBE": -0.8, "ωB97M-V": 3.3}, "spread_in_decades": 1.0}, {"celsius": 1100, "log10_per_second": {"r²SCAN+rVV10": 3.8, "HSE06-D3(BJ)": 3.3, "rev-vdW-DF2": 3.0, "RPBE": -0.5, "ωB97M-V": 3.0}, "spread_in_decades": 0.8}]}, {"of": "From the path's start over the saddle. The molecule can desorb instead, so this doesn't rank gases by how readily they react.", "rates": [{"celsius": 700, "log10_per_second": {"r²SCAN+rVV10": 6.1, "HSE06-D3(BJ)": 5.6, "rev-vdW-DF2": 6.4, "RPBE": 6.2, "ωB97M-V": 5.0}, "spread_in_decades": 1.4}, {"celsius": 900, "log10_per_second": {"r²SCAN+rVV10": 7.3, "HSE06-D3(BJ)": 6.9, "rev-vdW-DF2": 7.6, "RPBE": 7.4, "ωB97M-V": 6.4}, "spread_in_decades": 1.2}, {"celsius": 1100, "log10_per_second": {"r²SCAN+rVV10": 8.1, "HSE06-D3(BJ)": 7.8, "rev-vdW-DF2": 8.4, "RPBE": 8.2, "ωB97M-V": 7.4}, "spread_in_decades": 1.0}]}, {"of": "Backwards from the path's end over the saddle. The molecule can desorb instead, so this doesn't rank gases by how readily they react.", "rates": [{"celsius": 700, "log10_per_second": {"r²SCAN+rVV10": 6.7, "HSE06-D3(BJ)": 6.5, "rev-vdW-DF2": null, "RPBE": null, "ωB97M-V": 5.7}}, {"celsius": 900, "log10_per_second": {"r²SCAN+rVV10": 7.5, "HSE06-D3(BJ)": 7.4, "rev-vdW-DF2": null, "RPBE": null, "ωB97M-V": 6.7}}, {"celsius": 1100, "log10_per_second": {"r²SCAN+rVV10": null, "HSE06-D3(BJ)": null, "rev-vdW-DF2": null, "RPBE": null, "ωB97M-V": 7.4}}]}]}, "states": {"about": "All of these are r²SCAN+rVV10's, unless a key names another method. An atom's number is its place in the cell, and a bonded neighbour is any atom within about 1.3 times the sum of the covalent radii, which at a saddle can be a mere contact. Energies count from the surface before the step, with any arriving gas far away. An imaginary wavenumber is from DFT's curvature along a direction that the optimiser's model gave, so its size is a lower limit. Stiff vibrations are the harmonic ones above 1300 cm⁻¹, of the atoms around the reacting bonds alone. A slab's gap and edges are those of the whole thin slab at its k-points, surface states and underside included, so they aren't the material's own. Those points omit Γ, so they can overstate even the slab's gap, and serve only to compare states. Where a molecule has no bound empty level, its LUMO is a state of its box. The dipole is the whole cell's, and is positive where its positive end is on top.", "in_order": [{"state": "the surface before the step", "is": "a minimum", "lengths_Å": {"Ga6–C126": 1.96}, "stiff_vibrations_per_cm": [1442, 1449, 3036, 3105, 3134], "bonded_neighbours_Å": {"Ga6": "C126 1.96, N17 1.97, N20 2.00, N16 2.00", "C126": "H129 1.09, H128 1.09, H127 1.09, Ga6 1.96"}, "bader_charges_e": {"Ga6": 1.54, "C126": -0.42}, "gap_eV": {"r²SCAN+rVV10": 3.23, "HSE06-D3(BJ)": 4.13}, "band_edges_from_the_vacuum_eV": {"r²SCAN+rVV10": {"highest_filled": -7.01, "lowest_empty": -3.78}, "HSE06-D3(BJ)": {"highest_filled": -7.55, "lowest_empty": -3.42}}, "dipole_e_Å": 0.71}, {"state": "the arriving gas", "is": "a molecule of N₂H₄", "lengths_Å": {"N131–H132": 1.01}, "stiff_vibrations_per_cm": [1305, 1338, 1673, 1688, 3439, 3453, 3548, 3554], "bonded_neighbours_Å": {"N131": "H132 1.01, H133 1.02, N130 1.43", "H132": "N131 1.01"}, "bader_charges_e": {"N131": -0.69, "H132": 0.35}, "homo_lumo_gap_eV": {"r²SCAN+rVV10": 5.76, "HSE06-D3(BJ)": 6.3}}, {"state": "the path's start", "is": "a minimum", "energy_eV": -2.34, "lengths_Å": {"H132–C126": 2.8, "N131–H132": 1.03, "Ga6–C126": 1.97, "N131–Ga6": 3.99}, "bonded_neighbours_Å": {"Ga6": "N20 1.96, N16 1.99, N17 1.99, C126 1.97", "C126": "H129 1.09, H128 1.09, H127 1.09, Ga6 1.97", "N131": "H133 1.02, H132 1.03, N130 1.46, Ga7 2.21", "H132": "N131 1.03"}, "bader_charges_e": {"Ga6": 1.56, "C126": -0.41, "N131": -0.79, "H132": 0.44, "sum over the atoms from the gas": 0.16}, "gap_eV": {"r²SCAN+rVV10": 3.34, "HSE06-D3(BJ)": 4.24}, "dipole_e_Å": 1.47, "other_bonds_since_the_reactants": "Ga5–N130, Ga7–N131 and Ga10–H120 formed, and Ga7–H120 parted"}, {"state": "the saddle", "is": "a saddle", "energy_eV": -0.87, "lengths_Å": {"H132–C126": 1.39, "N131–H132": 1.4, "Ga6–C126": 2.21, "N131–Ga6": 3.51}, "angles_deg": {"N131–H132–C126": 162, "Ga6–C126–H132": 83}, "imaginary_wavenumber_per_cm": 1341, "bonded_neighbours_Å": {"Ga6": "N17 1.92, N20 1.92, N16 1.96, C126 2.21", "C126": "H127 1.09, H128 1.09, H129 1.11, H132 1.39, Ga6 2.21", "N131": "H133 1.02, N130 1.48, Ga7 1.98", "H132": "C126 1.39"}, "bader_charges_e": {"Ga6": 1.63, "C126": -0.52, "N131": -0.84, "H132": 0.41}, "gap_eV": {"r²SCAN+rVV10": 3.31, "HSE06-D3(BJ)": 4.2}, "dipole_e_Å": 1.4, "other_bonds_since_the_reactants": "Ga5–N130, Ga7–N131 and Ga10–H120 formed, and Ga7–H120 parted"}, {"state": "the path's end", "is": "a minimum", "energy_eV": -1.91, "lengths_Å": {"H132–C126": 1.09, "N131–H132": 2.54, "Ga6–C126": 2.75, "N131–Ga6": 4.09}, "bonded_neighbours_Å": {"Ga6": "N20 1.87, N17 1.88, N16 1.90", "C126": "H128 1.09, H127 1.09, H132 1.09, H129 1.10", "N131": "H133 1.01, N130 1.47, Ga7 1.94", "H132": "C126 1.09"}, "bader_charges_e": {"Ga6": 1.62, "C126": -0.08, "N131": -0.86, "H132": 0.04}, "gap_eV": {"r²SCAN+rVV10": 3.19, "HSE06-D3(BJ)": 4.17}, "dipole_e_Å": 1.25, "other_bonds_since_the_reactants": "Ga5–N130, Ga7–N131 and Ga10–H120 formed, and Ga7–H120 parted"}, {"state": "the surface after the step", "is": "a minimum", "lengths_Å": {"N131–Ga6": 4.13}, "stiff_vibrations_per_cm": [1431, 1596, 3362, 3449, 3528], "bonded_neighbours_Å": {"Ga6": "N20 1.86, N17 1.87, N16 1.89", "N131": "H133 1.01, N130 1.46, Ga7 1.92"}, "bader_charges_e": {"Ga6": 1.6, "N131": -0.86}, "gap_eV": {"r²SCAN+rVV10": 3.02, "HSE06-D3(BJ)": 4.04}, "band_edges_from_the_vacuum_eV": {"r²SCAN+rVV10": {"highest_filled": -6.17, "lowest_empty": -3.16}, "HSE06-D3(BJ)": {"highest_filled": -6.84, "lowest_empty": -2.8}}, "dipole_e_Å": 1.09, "other_bonds_since_the_reactants": "Ga5–N130, Ga7–N131 and Ga10–H120 formed, and Ga7–H120 parted"}, {"state": "the leaving gas", "is": "a molecule of CH₄", "lengths_Å": {"H132–C126": 1.09}, "bonded_neighbours_Å": {"C126": "H132 1.09, H129 1.09, H127 1.09, H128 1.09", "H132": "C126 1.09"}, "bader_charges_e": {"C126": 0.02, "H132": -0.01}, "homo_lumo_gap_eV": {"r²SCAN+rVV10": 9.74, "HSE06-D3(BJ)": 10.18}}]}, "structures": {"about": "Positions in Å of the reacting groups and the atoms that hold them, with the vacuum along +z. The slab is periodic in its plane, so two bonded atoms may be printed a cell apart. The minima and saddles are r²SCAN+rVV10's.", "the path's start": "Ga5 -1.80 3.18 16.21; Ga6 3.67 3.20 16.53; Ga7 0.87 4.75 16.21; N16 4.61 1.62 15.78; N17 1.83 3.16 15.76; N20 4.60 4.76 15.79; C126 3.60 3.14 18.50; H127 2.96 3.93 18.90; H128 3.23 2.18 18.86; H129 4.59 3.31 18.91; N130 -1.16 3.65 18.23; N131 0.20 4.17 18.24; H132 0.81 3.38 18.47; H133 0.29 4.89 18.96; H134 -1.25 2.91 18.92; H135 -1.77 4.43 18.49", "the saddle": "Ga5 -1.73 3.20 16.27; Ga6 3.57 3.23 16.39; Ga7 0.89 4.78 16.24; N16 4.58 1.64 15.82; N17 1.79 3.15 15.68; N20 4.58 4.76 15.81; C126 3.25 3.30 18.57; H127 3.38 4.21 19.17; H128 2.92 2.46 19.19; H129 4.31 3.03 18.38; N130 -0.62 3.54 18.26; N131 0.69 4.22 18.12; H132 1.94 3.61 18.20; H133 0.72 4.97 18.81; H134 -0.46 2.67 18.75; H135 -1.22 4.14 18.81", "the path's end": "Ga5 -1.76 3.22 16.29; Ga6 3.65 3.21 16.12; Ga7 0.83 4.77 16.40; N16 4.61 1.60 15.79; N17 1.81 3.17 15.77; N20 4.61 4.78 15.78; C126 3.62 3.04 18.87; H127 3.68 3.37 19.91; H128 3.79 1.97 18.83; H129 4.43 3.58 18.36; N130 -1.02 3.64 18.22; N131 0.29 4.29 18.19; H132 2.62 3.30 18.52; H133 0.26 5.05 18.86; H134 -0.94 2.80 18.78; H135 -1.70 4.26 18.65"}, "run_times": ["relaxations with the learned potential PET-MAD and D3(BJ) (129 atoms): 22 s on 8 vCPUs (Intel Xeon).", "search for the step's paths with the learned potential PET-MAD and D3(BJ), 2 runs (135 atoms): 965 to 1,226 s each on 16 vCPUs (AMD EPYC).", "r²SCAN+rVV10 relaxation in our DFT code, with the learned potential PET-MAD choosing the steps, 12 runs (129 to 135 atoms): 78 to 178 s each on 16 vCPUs (AMD EPYC, Intel Xeon).", "r²SCAN+rVV10 single point in our DFT code, with a search for lower electronic states, 15 runs (129 to 135 atoms): 150 to 424 s each on 16 vCPUs (AMD EPYC, AMD EPYC 9755, Intel Xeon).", "r²SCAN+rVV10 relaxation of a molecule in our DFT code, with the learned potential PET-MAD choosing the steps, 2 runs (5 to 6 atoms): 15 to 33 s each on 8 vCPUs (AMD EPYC, Intel Xeon).", "r²SCAN+rVV10 single point of a molecule in our DFT code, with a search for lower electronic states, 2 runs (5 to 6 atoms): 13 to 21 s each on 8 vCPUs (AMD EPYC).", "r²SCAN+rVV10 search for saddles and their ends in our DFT code, with the learned potential PET-MAD choosing the steps (135 atoms): 2,475 s on 16 vCPUs (Intel Xeon).", "search for the lowest product with the learned potential PET-MAD and D3(BJ), 2 runs (135 atoms): 283 to 354 s each on 16 vCPUs (AMD EPYC).", "rev-vdW-DF2 single point in our DFT code, with a search for lower electronic states, 2 runs (129 to 130 atoms): 123 to 164 s each on 16 vCPUs (AMD EPYC, Intel Xeon).", "RPBE single point in our DFT code, with a search for lower electronic states, 2 runs (129 to 130 atoms): 139 to 204 s each on 16 vCPUs (AMD EPYC, Intel Xeon).", "HSE06-D3(BJ) single point in our DFT code, with a search for lower electronic states (130 atoms): 31 s on one H100.", "ωB97M-V single point in our DFT code, with a search for lower electronic states (130 atoms): 88 s on one H100.", "rev-vdW-DF2 single point of a molecule in our DFT code, with a search for lower electronic states, 2 runs (5 to 6 atoms): 17 to 37 s each on 8 vCPUs (Intel Xeon).", "RPBE single point of a molecule in our DFT code, with a search for lower electronic states, 2 runs (5 to 6 atoms): 14 to 21 s each on 8 vCPUs (Intel Xeon).", "HSE06-D3(BJ) single point of a molecule in our DFT code, with a search for lower electronic states, 2 runs (5 to 6 atoms): 24 to 41 s each on 8 vCPUs (Intel Xeon).", "ωB97M-V single point of a molecule in our DFT code, with a search for lower electronic states, 2 runs (5 to 6 atoms): 60 to 73 s each on 8 vCPUs (Intel Xeon).", "HSE06-D3(BJ) single point in our DFT code, with a search for lower electronic states (129 atoms): 26 s on one H200.", "ωB97M-V single point in our DFT code, with a search for lower electronic states (129 atoms): 73 s on one H200.", "rev-vdW-DF2 single points on 4 structures in our DFT code, with a search for lower electronic states (135 atoms): 681 s on 16 vCPUs (Intel Xeon).", "RPBE single points on 4 structures in our DFT code, with a search for lower electronic states (135 atoms): 1,032 s on 16 vCPUs (Intel Xeon).", "HSE06-D3(BJ) single points on 4 structures in our DFT code, with a search for lower electronic states (135 atoms): 110 s on one H100.", "ωB97M-V single points on 4 structures in our DFT code, with a search for lower electronic states (135 atoms): 286 s on one H100.", "r²SCAN+rVV10 force constants by finite differences in our DFT code, 5 runs (129 to 135 atoms): 963 to 2,166 s each on 16 vCPUs (AMD EPYC, Intel Xeon).", "r²SCAN+rVV10 force constants by finite differences in our DFT code, 2 runs (5 to 6 atoms): 110 to 208 s each on 8 vCPUs (AMD EPYC 9755, Intel Xeon)."]}